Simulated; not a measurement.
{"formula": "Hf3Zr3MnBi2", "space_group": "P-62m", "property": "magnetic ground state among collinear orders", "method": {"name": "r²SCAN", "program": "dft", "known_error": "On metals of V to Ni other than oxides and halides in our tests, it told rightly whether a magnet has a net moment or is an antiferromagnet in 82 of 96, made strong magnets' net moments 14% too large on average, and gave moments to 13 of 22 that have no magnetic order. Its competing phases and elements may have used any of our builds. Put on one zero, their energies agreed within 0.13 meV per atom in nine of ten, but about one magnetic run in fifty ended in another state."}, "notes": ["The moments are spins alone, and a site's is that within a sphere whose radius is about 0.4 of its atom's shortest bond.", "The values with spin–orbit coupling rest on a further run, with no atom moved and the spins started along c. All the others leave it out.", "Plain r²SCAN's moments in the antiferromagnetic metals that we tested were about right where the measured ones are large, but 1 to 2 μB too high where those are about 2 μB or less. Plain r²SCAN also gives moments, small or large, to many metals that have no magnetic order."], "caution": "Some of these results are doubtful; see the notes after them.", "values": {"magnetic_order": "antiferromagnetic", "kind_of_order_is_decided_in_this_method": true, "net_moment_μB_per_formula_unit": 0.0, "site_moments_μB": {"Hf": [0.03, -0.03], "Zr": [0.09, -0.09], "Mn": [2.85, -2.85]}, "with_spin_orbit": {"sizes_of_spin_moments_μB": {"Mn": 2.86}}, "without_it_on_the_same_k_points": {"sizes_of_spin_moments_μB": {"Mn": 2.86}}, "list_of_orders": [{"order": "the ground state's order (spins opposed in none of the Mn–Mn pairs at 3.77 Å and 2/3 at 7.83 Å)", "energy_meV_per_magnetic_atom": -19.2}, {"order": "parallel spins", "energy_meV_per_magnetic_atom": 0}, {"order": "spins opposed in all of the Mn–Mn pairs at 3.77 Å and none at 7.83 Å", "energy_meV_per_magnetic_atom": 135}, {"order": "spins opposed in all of the Mn–Mn pairs at 3.77 Å and 2/3 at 7.83 Å", "energy_meV_per_magnetic_atom": 148}]}, "structure": {"cell": {"a": 7.853, "c": 3.741}, "sites": [["Hf", "3f", 0.3869, 0, 0], ["Zr", "3g", 0.7592, 0, 0.5], ["Mn", "1a", 0, 0, 0], ["Bi", "2d", "1/3", "2/3", 0.5]], "relaxed_in": "r²SCAN", "starting_structure": "a calculated one from the Open Quantum Materials Database"}, "ground_state": {"method": "r²SCAN", "program": "dft", "energy_above_hull_meV_per_atom": 88}, "notes_on_the_results": {"notes": ["By their coarse meshes of k-points, the list's energies can be several meV off.", "The crystal lies 88 meV per atom above another structure of this formula, one from OQMD in space group P-62m too but with its atoms arranged differently.", "Spins are parallel out to 7.48 Å, and opposed in 2/3 of the Mn–Mn pairs at 7.85 Å and in 2/3 at 8.70 Å. The spins form alternating (100) layers, 6.8 Å apart.", "This is the lowest state found from five collinear starts. The list's distances and energies, per Mn, are from rougher runs with fewer k-points, on the structure relaxed from parallel spins. With the two compared states relaxed and with the full k-points, this state lies 38 meV per Mn below parallel spins. The list leaves out the state without moments, which lies at +545.", "In its magnetic order, a distortion shifts atoms by up to 0.01 Å, which is averaged out in the structure that is given."]}}